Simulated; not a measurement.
{"formula": "BaInAlF6", "space_group": "P3m1", "property": "dielectric response", "method": {"name": "r²SCAN perturbation theory, at 0 K", "program": "dft", "known_error": "In our tests against measurements, in r²SCAN, electronic permittivities of main-group and closed-shell compounds were typically 4% too high (65 crystals), and static ones from 20 to 40 were 16% off (20, mostly measured at room temperature)."}, "notes": ["The indices and the reflectance, at normal incidence, hold well below the gap and above the vibrations, and the polarisability is by Clausius and Mossotti's relation. A single permittivity is a mean over directions, and the single index and the reflectance follow from the mean electronic permittivity. The principal indices are listed lowest first, and the birefringence is their spread.", "Tensors have x along a and y in the plane of a and b, and a Born tensor is that of the atom at its site's listed position, with a row for each direction of the field. An element's sites are numbered in the structure's order.", "The listed frequencies are harmonic, at Γ and transverse, with each degenerate set given once. Stability away from Γ wasn't calculated.", "The static permittivity is for a cell that keeps its shape, so it leaves out any part from a piezoelectric strain.", "The remaining notes are on the crystal's structure and ground state.", "The gap of a halide in r²SCAN is typically 25 to 35% too narrow, by our tests."], "structure": {"cell": {"a": 5.639, "c": 4.739}, "sites": [["Ba", "1a", 0, 0, 0], ["In", "1b", "1/3", "2/3", 0.4555], ["Al", "1c", "2/3", "1/3", 0.6624], ["F", "3d", 0.514, 0.486, 0.8815], ["F", "3d", 0.8236, 0.1764, 0.4579]], "relaxed_in": "r²SCAN", "starting_structure": "a calculated one from the Alexandria database"}, "values": {"static_permittivity": 21.8, "electronic_permittivity": 2.83, "ionic_permittivity": 18.9, "refractive_index": 1.68, "principal_refractive_indices": [1.651, 1.698, 1.698], "birefringence": 0.046, "reflectance_below_the_gap": 0.065, "electronic_polarisability_Å3_per_formula_unit": 11.8, "static_permittivity_tensor": [[23.7, 0, 0], [0, 23.7, 0], [0, 0, 17.8]], "electronic_permittivity_tensor": [[2.88, 0, 0], [0, 2.88, 0], [0, 0, 2.73]], "born_charges_e": [{"site": "Ba", "mean": 2.81, "tensor": [[2.82, 0, 0], [0, 2.82, 0], [0, 0, 2.79]]}, {"site": "In", "mean": 2.06, "tensor": [[2.19, 0, 0], [0, 2.19, 0], [0, 0, 1.81]]}, {"site": "Al", "mean": 2.96, "tensor": [[3.18, 0, 0], [0, 3.18, 0], [0, 0, 2.53]]}, {"site": "F1", "mean": -1.29, "tensor": [[-1.32, 0.09, 0.07], [0.09, -1.22, -0.04], [0.02, -0.01, -1.34]]}, {"site": "F2", "mean": -1.32, "tensor": [[-1.29, -0.29, 0.23], [-0.29, -1.63, -0.13], [0.23, -0.13, -1.03]]}], "infrared_active_frequencies_cm-1": [71, 75, 83, 88, 102, 210, 290, 305, 353, 372, 382, 532, 555, 577], "permittivity_that_each_adds": [2.62, 6.35, 1.37, 2.11, 5.46, 0.04, 0.09, 0.0, 0.11, 0.02, 0.19, 0.0, 0.18, 0.4], "other_optical_frequencies_cm-1": [97, 240], "highest_polar_longitudinal_frequency_cm-1": 648}, "ground_state": {"method": "r²SCAN", "program": "dft", "energy_above_hull_meV_per_atom": 50, "magnetic_order": "none"}, "notes_on_the_results": {"notes": ["Of the 18.9 that the ions add to the mean permittivity, 6.35 comes from the vibration at 75 cm⁻¹ (kinetic energy 82% F and 14% In), 5.46 from that at 102 cm⁻¹ (53% F and 44% Ba) and 2.62 from that at 71 cm⁻¹ (61% In and 29% F). The polar vibrations' mean frequency, weighted by what each adds and taken over inverse squares, is 85 cm⁻¹.", "The lowest optical vibration's kinetic energy is 61% In and 29% F, and the highest one's 62% Al and 38% F."]}, "run_times": {"this_property": ["r²SCAN DFPT Γ-point phonons, permittivity and Born charges with their ground state (9 atoms, 80 k-points, further k-points of its own for the field's response): 22 s on 16 vCPUs (Intel Xeon)."]}}